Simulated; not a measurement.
{"formula": "CsHoCdTe3", "space_group": "Cmcm", "property": "point defect", "of": {"defect": "Ho on Cd's site"}, "method": {"name": "HSE06 supercell at one k-point, with the atoms held where r²SCAN+rVV10 left them after a search in PBEsol, and corrected for its size, with the 4f electrons of Ho held in the core, as many as Ho³⁺ has", "program": "VASP 6.6.1, with our DFT code for the band gap and the permittivities, and pydefect 0.10.1 for the correction", "known_error": "This sort of defect wasn't checked systematically, but donors' levels deeper than 0.1 eV were 0.3 eV from measured ones on average, and anion vacancies' 0.5 eV; any level at which the 4f shell of Ho gains or loses an electron is missing, and so is any charge that needs one."}, "notes": ["Charges from +1 to −1 were calculated, in a supercell of 48 atoms whose images lie 10.7 Å apart. There, at one mean-value k-point, away from Γ, VASP relaxed eleven defect structures with PBEsol, and then, with r²SCAN+rVV10, the best at each charge that the defect held. A relaxation stops, often at its first step in the second functional, once it is predicted to gain under 4 meV more in the first or 8 meV in the second, and that gain is counted. One that runs out of steps may have up to 50 meV left. The size correction (after Kumagai and Oba) uses a static permittivity of 7.3 to 14.3 by axis.", "Only the nearest neighbours are listed, so longer bonds may be left out.", "The remaining notes are on the crystal's structure and ground state.", "Ho is calculated as trivalent, with its 4f electrons held in the core, so their moment and levels are left out. Its PAW file is pslibrary's, regenerated with an added f projector that was set by agreement with VASP.", "The gap in r²SCAN+rVV10 is typically 20 to 30% too narrow, by our tests.", "With spin–orbit coupling a gap in r²SCAN+rVV10 is usually too narrow, so it needn't be nearer the real one than the gap without.", "The ground state's values with spin–orbit coupling are our DFT code's without it, plus the changes that VASP finds in r²SCAN, since our DFT code can't add it with our PAW files that hold 4f electrons in the core."], "caution": "The crystal's structure or ground state is in some doubt; see the notes after the results.", "values": {"host_band_gap_eV": 2.19, "stable_charges": [1, 0], "further_charges_may_be_stable": true, "transition_levels": [{"charges": "+1/0", "above_valence_band_eV": 1.87, "below_conduction_band_eV": 0.32}]}, "structure": {"cell": {"a": 4.476, "b": 16.729, "c": 11.731}, "sites": [["Cs", "4c", 0, 0.2512, 0.25], ["Ho", "4a", 0, 0, 0], ["Cd", "4c", 0, 0.5414, 0.25], ["Te", "4c", 0, 0.936, 0.25], ["Te", "8f", 0, 0.3758, 0.5442]], "relaxed_in": "r²SCAN+rVV10", "starting_structure": "a measured one from the Crystallography Open Database"}, "ground_state": {"method": "r²SCAN+rVV10", "program": "our DFT code", "energy_above_hull_meV_per_atom": 0, "magnetic_order_without_4f_moments": "none"}, "notes_on_the_results": {"notes": ["VASP then ran HSE06 on four of the defect's structures and on the perfect cell, with the atoms held. Those are the states that were stable in r²SCAN or might become so, and the hybrid hasn't tested any other charge. The valence-band top is the perfect cell's highest level, moved by r²SCAN's step from its k-point to the true top, and the gap of 2.2 eV is HSE06's by our DFT code. These values leave out spin–orbit coupling, which narrows the ground state's gap by 0.25 eV. The 4f electrons of Ho are held in the core, so any band edge, level or trapping that they would bring is left out.", "As the Fermi level rises through the gap, the defect's charge goes from +1 to 0. (+1/0) lies 1.87 eV above the valence-band top and 0.32 eV below the conduction-band bottom. No negative state was found to be stable in the gap (but no starting structure put a second electron into the first one's distortion).", "Counting from the valence-band top, the study from r²SCAN+rVV10's energies, in the same gap, has (+1/0) at 1.70 eV. That study's energy at a charge of 0 isn't plain r²SCAN's, whose self-interaction tends to spread a carrier. The trapped electron's energy is taken from its orbital, as calculated in the same structure without that carrier. Not all of that study's levels are settled.", "At a charge of +1, it has 4 Te at 2.87 Å, where Cd had 4 Te at 2.78 to 2.85 Å, and lies 0.3 Å off the site. At a charge of 0, with one unpaired electron and 42% of the atoms' spin on one Ho, it has 4 Te at 2.91 Å, where Cd had 4 Te at 2.78 to 2.85 Å, and lies 0.3 Å off the site.", "With self-interaction taken out, the study in r²SCAN traps an electron 0.50 eV from the conduction-band bottom, at a charge of 0. Methods can differ by half an eV or more on such a carrier, even on one structure.", "The remaining notes are on the crystal's structure and ground state.", "The ground state's band edges weren't searched for again with spin–orbit coupling, so its gap with that may be too wide."]}, "run_times": {"this_property": ["Our DFT code, r²SCAN single point, 2 runs (12 atoms): 14 s (24 k-points) and 29 s (120 k-points) on 4 vCPUs (Intel Xeon).", "Our DFT code, r²SCAN single point with band energies (12 atoms, 24 k-points, bands at 48 k-points): 6 s on 16 vCPUs (AMD EPYC).", "Our DFT code, r²SCAN single point with band energies, 2 runs (12 atoms): 20 s (24 k-points, bands at 8 k-points) and 31 s (81 k-points, bands at 4 k-points) on 4 vCPUs (Intel Xeon).", "Our DFT code, HSE06 single point with band energies (12 atoms, 24 k-points, bands at 1 k-point): 2.5 min on 16 vCPUs (AMD EPYC).", "Our DFT code, r²SCAN DFPT Γ-point phonons, permittivity and Born charges with their ground state (12 atoms, 48 k-points, 256-point k-mesh for the field's response in a reduced basis): 9.7 min on 16 vCPUs (AMD EPYC).", "pydefect, finite-size charge corrections, 17 runs: 2 to 3 s each on 4 vCPUs, summing to 37 s.", "Its runs, timed or not, include those on the perfect crystal, and the semilocal search for the defect's structures."]}}